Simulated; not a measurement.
{"step": "CHNH2* → CNH2* + H*", "face": "TiN(100)", "about": "Part of a network of reactions for the thermal atomic layer deposition of TiN on itself. The slab was cut from the crystal at rev-vdW-DF2's lattice (a = 4.230 Å), and is 6.4 Å thick, with its lowest 50% of atoms held and N and Ti outermost. In rev-vdW-DF2 it had the lowest surface energy of 6 endings with the film's own formula, of 6 low-index faces that aren't polar, each in its smallest cell. In rev-vdW-DF2's tests of this slab with Cl, CO and an adatom, a finer k-mesh than the energies' moved an energy of adsorption by up to 0.03 eV (1.4%), a wider cell (where the site was the same) by 0.010 eV (0.5%), and more held layers by 0.12 eV (6.2%), where the percentages are of those energies' mean size. Its low work function can bring the program's warning of density in the vacuum, but 7.5 Å more vacuum moved the energies of NH₃, NH₂ and Br by under 0.001 eV (0.1% of their binding). Vibrations are taken on a rigid slab, so by the reduced mass the stretch of a bond to one of its N, other than H's, can be a quarter or more too low.", "method": "Plane-wave PAW DFT in our DFT code. rev-vdW-DF2 made the structures and vibrations, from starts that learned potentials proposed, and r²SCAN+rVV10, optB88-vdW and RPBE are single points on those structures. optB88-vdW is close kin to rev-vdW-DF2, so their agreement shows little, and RPBE has no dispersion, so it binds large fragments too weakly. A star marks what is adsorbed. Each fragment is alone in its cell on a clean face, where a film that grows is crowded and rough. Energies are electronic, with no zero-point energy unless they say so. The slab is Ti48N48, with its lowest 48 atoms held, in a cell of 1.07 nm² by 22.5 Å, with a dipole correction. Its k-mesh is 2×2 shifted for structures and 3×3 for energies, which are extrapolated from a Gaussian smearing of 0.2 eV. Each energy had a search for lower electronic states. rev-vdW-DF2's also tested for a magnet, and the other methods have spin only where it found one. Wavenumbers are with the slab held still, so by the reduced mass the stretch of a bond to one of its atoms is too low, by up to about half where that atom is much the lighter. Reactants and products are each at their lowest found, and apart, from runs that aren't among those timed here. Atoms count as bonded within 1.22 times the sum of their covalent radii plus 0.1 Å, and hollows of different stacking aren't told apart.", "search": "The learned potential PET-MAD began 18 scans and 40 guesses with the bonds half made, and refined the lowest, which it also tried at 24 other places. Another learned potential climbed from 32 copies of the lowest tops. DFT tried 1 of the lowest paths, and a lower one may exist. Moves between sites and conformers are taken to be faster than the step. One calculator jumped between all these structures, which is the likely cause of any warning on its trajectory's energy.", "known_errors": ["Against 15 barriers of small molecules on Ru, Rh, Ir and NiAl, derived from measurements (three are those of functionals that match molecular beams, one of them RPBE), the mean absolute error was 0.41 eV (46% of the mean size) in rev-vdW-DF2, 0.50 (55%) in r²SCAN+rVV10, 0.35 (39%) in optB88-vdW and 0.16 (18%) in RPBE. On average rev-vdW-DF2 put the 7 from the gas 0.56 eV (77%) too low, the 5 splittings on the surface 0.29 eV (31%) too low and the 3 recombinations 0.28 eV (22%) too high. In rev-vdW-DF2, 29 differences between them of over 0.2 eV (0.87 on average) were 58% off, and 86% had the right sign. So rev-vdW-DF2 missed our pass mark (0.2 eV and 25%, with differences under 50% off and 85% right in sign). RPBE met it. Trends between faces are barely tested. No measured case had a halogen, a precursor or a large ligand, or was on Mo or a silicide.", "A random 162 steps were searched again on PET-MAD alone, about three times as hard and from another seed. In rev-vdW-DF2 its top was over 0.1 eV lower (about 14% of a typical barrier) in 24, and that much higher in 11. Only 10 of the lower ones were converged saddles that lead to the products, and those were at most 0.5 eV lower.", "As a test of the program alone, VASP made r²SCAN+rVV10 single points on the same structures for 1099 steps of smaller fragments without spin. Its barriers differed from our DFT code's by a mean 0.004 eV (0.6% of their mean size), and by at most 0.03."], "outcome": "The top is a saddle that was converged on DFT's forces, with a negative curvature along its mode. DFT relaxations from its two sides gave the structures before and after it. Those could stop at 0.05 eV/Å, so either may be a shelf and no true minimum.", "top_above_the_reactants_eV": {"rev-vdW-DF2": 1.33, "r²SCAN+rVV10": 1.35, "optB88-vdW": 1.32, "RPBE": 1.38, "range": "0.06 eV, 4% of their mean size (0.03 eV without RPBE)"}, "reaction_energy_eV": {"rev-vdW-DF2": 1.19, "r²SCAN+rVV10": 1.18, "optB88-vdW": 1.13, "RPBE": 1.08, "range": "0.11 eV, 10% of their mean size (0.06 eV without RPBE)", "signs": "agree"}, "rates": {"about": "By transition-state theory, at kT/h over the highest in free energy of the top and the two sides, with no tunnelling, diffusion or count of equivalent paths. Where two fragments meet, a constant is per site, and is to be multiplied by both coverages. The adsorbate's atoms vibrate harmonically on a rigid slab, with imaginary modes and those under 50 cm⁻¹ raised to that, which understates the entropy of what is loosely bound.", "°C": [200, 300, 400], "forward": {"rev-vdW-DF2_zero_point_change_to_the_top_eV": -0.18, "rev-vdW-DF2_prefactor_over_the_top_at_300_°C_per_s": "2.2e+13", "log10_rate_constant_per_s": {"rev-vdW-DF2": [1.0, 3.2, 4.8], "r²SCAN+rVV10": [0.8, 3.0, 4.7], "optB88-vdW": [1.2, 3.4, 4.9], "RPBE": [0.5, 2.8, 4.5], "range": [0.7, 0.6, 0.4], "range_without_RPBE": [0.4, 0.4, 0.2]}}, "backward": {"rev-vdW-DF2_zero_point_change_to_the_top_eV": -0.03, "rev-vdW-DF2_prefactor_over_the_top_at_300_°C_per_s": "1.3e+13", "log10_rate_constant_per_s": {"rev-vdW-DF2": [11.8, 12.1, 12.3], "r²SCAN+rVV10": [11.5, 11.9, 12.1], "optB88-vdW": [11.4, 11.7, 12.0], "RPBE": [10.3, 10.8, 11.2], "range": [1.5, 1.3, 1.1], "range_without_RPBE": [0.4, 0.4, 0.3]}}}, "in_rev-vdW-DF2": {"apart": {"CHNH2*": "C to 1 N and 1 Ti; N to 1 Ti", "CNH2*": "C to 1 N and 2 Ti; N to 1 Ti", "H*": "H to 1 Ti"}, "along_the_path": {"before": {"eV_against_the_top_on_the_structures_mesh": -1.34, "parting_C1–H2_Å": 1.11, "bonded": "C to 1 N and 1 Ti; N to 1 Ti"}, "top": {"eV_against_the_top_on_the_structures_mesh": 0.0, "parting_C1–H2_Å": 2.03, "bonded": "C to 1 N and 3 Ti; H to 1 Ti; N to 1 Ti"}, "after": {"eV_against_the_top_on_the_structures_mesh": -0.07, "parting_C1–H2_Å": 2.7, "bonded": "C to 1 N and 2 Ti; H to 1 Ti; N to 1 Ti"}}, "at_the_top": {"bonds_to_the_slab_Å": {"C1–N(s)": [1.37], "C1–Ti(s)": [2.1, 2.58, 2.65], "H2–Ti(s)": [1.83], "N3–Ti(s)": [2.61]}, "own_bonds_Å": {"C1–N3": 1.4, "N3–H4": 1.03, "N3–H5": 1.02}, "bader_charge_e": -0.28, "bader_charges_e": {"C1": 0.51, "H2": -0.43, "N3": -1.1, "H4": 0.35, "H5": 0.39}, "work_function_eV": {"clean": 3.17, "with_it": 3.08}, "d_band_centre_of_the_bonded_atoms_when_clean_eV": 0.79, "largest_move_of_a_slab_atom_Å": 0.19, "wavenumbers_cm-1": "456i 116 206 422 469 487 599 684 759 1170 1189 1345 1567 3289 3479", "structure_Å": "C1 0.00 0.00 1.20; H2 -0.82 1.76 1.80; N3 -0.39 -0.94 2.16; H4 -1.40 -1.06 2.33; H5 0.15 -0.92 3.02; Ti(s) -0.15 -2.22 -0.10; Ti(s) 1.60 0.43 -0.08; Ti(s) -1.01 2.14 0.02; N(s) -0.68 -0.05 0.02"}}, "run_times": ["a search for a fragment's poses with the learned potential PET-MAD (101 atoms): 156 s on 16 vCPUs (Intel Xeon).", "a search for a step's saddles with the learned potential PET-MAD (101 atoms): 416 s on 16 vCPUs (Intel Xeon).", "rev-vdW-DF2 search for a saddle and its ends in our DFT code, with the learned potential PET-MAD choosing the steps (101 atoms): 319 s on 16 vCPUs (AMD EPYC).", "rev-vdW-DF2 relaxation of a slab in our DFT code (96 atoms): 72 s on 16 vCPUs (Intel Xeon).", "rev-vdW-DF2 single point on a slab in our DFT code, with a search for lower electronic states, 3 runs (96 to 101 atoms): 50 to 317 s each on 16 vCPUs (AMD EPYC, Intel Xeon).", "r²SCAN+rVV10 single point on a slab in our DFT code, with a search for lower electronic states, 2 runs (96 to 101 atoms): 131 to 166 s each on 16 vCPUs (AMD EPYC).", "optB88-vdW single point on a slab in our DFT code, with a search for lower electronic states, 2 runs (96 to 101 atoms): 105 to 184 s each on 16 vCPUs (Intel Xeon).", "RPBE single point on a slab in our DFT code, with a search for lower electronic states, 2 runs (96 to 101 atoms): 47 to 55 s each on 16 vCPUs (Intel Xeon).", "searches for saddles and their ends with a learned potential, and not DFT (101 atoms): 13 s on one shared H100.", "rev-vdW-DF2 force constants of an adsorbate by finite differences in our DFT code (101 atoms): 585 s on 16 vCPUs (Intel Xeon)."]}